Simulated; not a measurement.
{"material": "amorphous Si₃₄Te₆₆", "family": "selector and phase-change alloys", "design": {"base": "Te", "second": "Si", "second_percent": 34, "third": null, "third_percent": 0, "fourth": null, "fourth_percent": 0}, "nominal_atomic_percent": {"Si": 34.0, "Te": 66.0}, "method": "One cell of this glass, which learned potentials quenched from the melt and DFT then relaxed. One cell's values scatter about the glass's. The melts were cooled under a load, which was chosen to bring six trial glasses near their measured densities. So fast a quench leaves more disorder than a real glass has, and the composition may really crystallise or unmix. VASP then calculated the cells in r²SCAN+rVV10 at one k-point, without spin. A cell counts as relaxed if no force is over 0.15 eV/Å. A learned potential proposes how the ions follow a strain or a field, and directions in which it slides are pinned. That can leave one cell's modulus a fifth too high. The moduli are Voigt's averages, an upper bound. Neighbours are counted within 0.4 Å of the sum of their covalent radii but not across four-membered rings, and their means are over the atoms. The mean bond length averages each kind of bond's median. The formation energy is from the elements' crystals and molecules, whose runs had their own cutoff and k-meshes, with no correction. The electrons' responses are plain r²SCAN's. The spectrum is of independent electrons on a finer mesh, with the empty bands raised by HSE06's shift. Tauc's line is fitted where α is 100,000 to 400,000 per cm. The index is at 1550 nm, from that spectrum alone. The index leaves out the defects' absorption, below the Tauc gap or under 0.25 eV in r²SCAN. A nearly gapless cell's index can be a fifth from the others'.", "check_against_measurements": {"summary": "Against measurements on chalcogenide films and glasses, this method's mean error, and its root-mean-square error in a change, were: density 3% low and 4% (32 cases, and 1 with no value); Young's modulus 14% low and 20% (32 cases); index 7% high and 11% (18 cases); dielectric constant κ 4% high and 24% (8 cases, and 2 with no value); Tauc gap 22% low and 29% (27 cases). Over amorphous materials of all sorts, they were 1% high and 2% for 50 bond lengths, and 1% high and 13% for 53 coordination numbers. Between like materials the Tauc gap did no better than predicting no change. There were too few cases to judge dielectric constant κ. No formation energy or thermal conductivity was compared.", "properties": {"density": {"bar": "met", "least_change_taken_as_resolved": "10%"}, "Young's modulus": {"bar": "missed, with an error in a change of 20%, against a bar of 13% and 44% for predicting no change", "least_change_taken_as_resolved": "22%"}, "refractive index": {"bar": "missed, with an error in a change of 11%, against a bar of 3.5% and 22% for predicting no change", "least_change_taken_as_resolved": "13%"}, "mean bond length": {"bar": "missed, with an error in a change of 2.7% among films, against a bar of 2% and 22% for predicting no change", "least_change_taken_as_resolved": "4%"}, "mean coordination number": {"bar": "missed, with an error in a change of 13% (15% among films), against a bar of 10% and 69% for predicting no change", "least_change_taken_as_resolved": "17%"}}, "failed": {"Tauc gap, between like materials": "an error in a change of 29%, against a bar of 9% and 24% for predicting no change"}}, "atoms_in_the_cell": {"Si": 34, "Te": 66}, "density_g_per_cm3": 4.429, "youngs_modulus_gpa": 19.372, "mean_coordination": 2.68, "mean_bond_length_angstrom": 2.537, "formation_energy_ev_per_atom": 0.013, "static_dielectric_constant": 10.563, "refractive_index": 2.925, "tauc_gap_ev": 1.36, "bulk_modulus_gpa": 13.058, "shear_modulus_gpa": 7.732, "electronic_dielectric_constant": 8.316, "hse06_gap_between_levels_at_gamma_ev": 0.803, "failures": [], "structure_from_the_learned_potential": {"cubic_cell_side_angstrom": 15.155, "positions_angstrom": {"Si": [[5.485, 11.598, 6.108], [3.23, 6.392, 4.096], [0.728, 3.811, 10.176], [12.0, 9.078, 7.008], [2.042, 6.371, 0.53], [3.465, 13.837, 13.344], [1.067, 1.155, 12.672], [9.367, 13.81, 12.871], [10.958, 5.473, 12.947], [11.206, 3.743, 4.295], [7.614, 12.655, 5.886], [10.247, 5.961, 7.105], [4.885, 2.685, 3.789], [3.59, 6.923, 7.313], [10.548, 2.655, 2.273], [7.801, 4.261, 11.454], [4.764, 8.036, 13.787], [0.85, 0.529, 10.43], [6.592, 11.435, 13.954], [9.648, 9.461, 6.636], [13.843, 1.815, 3.242], [12.785, 10.444, 8.75], [12.321, 11.181, 12.516], [4.279, 4.734, 2.769], [13.448, 7.22, 15.119], [9.244, 2.34, 11.971], [13.283, 0.124, 4.787], [6.209, 6.434, 14.73], [9.967, 5.875, 15.068], [8.332, 1.542, 5.026], [1.886, 0.511, 4.65], [10.296, 2.374, 5.961], [2.838, 13.509, 4.693], [14.094, 11.789, 5.274]], "Te": [[8.945, 12.23, 3.795], [7.284, 10.437, 11.765], [1.805, 13.114, 15.087], [11.415, 0.212, 6.501], [1.084, 13.223, 10.015], [4.991, 10.067, 0.148], [3.586, 12.706, 11.1], [7.072, 15.061, 6.461], [12.581, 1.85, 1.051], [2.49, 8.097, 2.343], [0.315, 3.556, 12.687], [14.893, 14.65, 14.084], [9.967, 5.914, 4.602], [14.929, 9.558, 9.693], [2.338, 7.449, 13.428], [1.598, 6.06, 6.012], [6.228, 6.235, 2.107], [4.911, 1.023, 1.989], [3.413, 2.162, 5.757], [5.299, 7.054, 5.431], [8.4, 7.555, 7.768], [8.853, 9.509, 4.23], [11.565, 6.815, 1.58], [11.012, 10.196, 10.559], [4.727, 13.216, 3.022], [10.026, 3.667, 8.112], [3.094, 9.322, 7.937], [12.929, 7.025, 12.65], [3.801, 13.241, 7.022], [5.385, 8.402, 11.364], [8.341, 7.786, 14.749], [4.066, 5.554, 9.485], [12.481, 6.769, 7.92], [2.445, 2.142, 9.357], [8.987, 11.624, 7.801], [13.361, 9.391, 4.914], [13.392, 12.643, 7.623], [7.918, 13.667, 10.809], [9.33, 6.245, 11.18], [11.622, 3.113, 12.408], [14.724, 10.368, 12.366], [14.923, 5.412, 0.85], [9.351, 0.765, 9.972], [12.974, 13.175, 3.476], [11.692, 10.425, 14.885], [1.123, 6.211, 9.716], [11.875, 13.706, 12.413], [6.929, 3.593, 4.982], [5.998, 4.348, 13.295], [13.691, 3.994, 4.507], [14.261, 9.549, 0.517], [0.09, 0.287, 6.382], [6.632, 4.021, 9.226], [1.003, 1.253, 2.418], [1.341, 11.423, 4.499], [8.932, 12.139, 14.779], [5.758, 10.1, 8.136], [8.831, 3.817, 0.845], [13.809, 3.39, 8.842], [8.773, 0.855, 13.988], [5.775, 13.772, 14.272], [9.126, 0.6, 2.824], [3.479, 1.186, 13.27], [3.195, 4.135, 0.606], [4.837, 10.467, 3.995], [13.538, 0.858, 9.892]]}}, "structure_relaxed_by_dft": {"cubic_cell_side_angstrom": 15.205, "positions_angstrom": {"Si": [[5.424, 11.683, 6.113], [3.231, 6.529, 3.879], [0.721, 3.669, 10.164], [11.908, 9.125, 7.05], [2.074, 6.39, 0.388], [3.499, 13.816, 13.604], [1.155, 1.103, 12.776], [9.556, 13.755, 12.898], [11.153, 5.437, 13.055], [11.133, 3.83, 4.403], [7.549, 12.724, 5.915], [10.114, 6.106, 7.152], [4.811, 2.773, 3.734], [3.432, 7.168, 7.042], [10.534, 2.713, 2.367], [8.112, 4.097, 11.588], [4.812, 8.017, 13.785], [0.926, 0.433, 10.56], [6.663, 11.433, 13.913], [9.568, 9.548, 6.695], [13.834, 1.924, 3.351], [12.742, 10.466, 8.788], [12.411, 11.093, 12.559], [4.27, 4.804, 2.663], [13.571, 7.231, 0.022], [9.567, 2.234, 12.132], [13.294, 0.232, 4.875], [6.249, 6.37, 14.67], [10.055, 5.867, 15.111], [8.232, 1.57, 5.104], [1.842, 0.573, 4.678], [10.193, 2.41, 6.02], [2.737, 13.603, 4.678], [14.03, 11.893, 5.336]], "Te": [[8.858, 12.281, 3.816], [7.336, 10.393, 11.726], [1.912, 13.378, 0.307], [11.492, 0.393, 6.687], [1.111, 13.186, 10.161], [5.106, 10.044, 0.085], [3.509, 12.524, 11.443], [6.952, 15.126, 6.494], [12.575, 1.906, 1.167], [2.549, 8.21, 2.096], [0.452, 3.54, 12.697], [15.028, 14.675, 14.204], [9.892, 6.006, 4.656], [14.81, 9.364, 9.698], [2.38, 7.506, 13.351], [1.484, 6.287, 5.702], [6.29, 6.219, 2.008], [4.841, 1.141, 1.916], [3.39, 2.241, 5.746], [5.227, 7.293, 5.266], [8.269, 7.665, 7.849], [8.653, 9.585, 4.332], [11.63, 6.833, 1.585], [10.994, 10.199, 10.623], [4.652, 13.297, 3.04], [9.876, 3.748, 8.265], [2.957, 9.492, 7.902], [13.044, 7.068, 12.741], [3.717, 13.327, 7.013], [5.393, 8.452, 11.368], [8.4, 7.731, 14.663], [3.981, 5.642, 9.013], [12.378, 6.809, 7.991], [2.427, 2.023, 9.304], [8.98, 11.742, 7.83], [13.275, 9.481, 4.966], [13.435, 12.677, 7.732], [8.086, 13.792, 10.828], [9.528, 6.139, 11.239], [11.907, 3.094, 12.547], [14.806, 10.265, 12.364], [15.036, 5.394, 0.853], [9.801, 0.656, 10.123], [12.89, 13.341, 3.577], [11.863, 10.443, 14.98], [1.316, 6.068, 9.672], [12.061, 13.63, 12.45], [6.862, 3.639, 4.998], [6.101, 4.249, 13.187], [13.607, 4.116, 4.604], [14.43, 9.564, 0.521], [0.061, 0.352, 6.439], [7.155, 3.763, 9.204], [0.934, 1.407, 2.487], [1.214, 11.509, 4.556], [9.049, 12.017, 14.73], [5.621, 10.203, 8.161], [8.872, 3.822, 0.835], [13.847, 3.196, 8.828], [9.053, 0.734, 14.101], [5.885, 13.761, 14.385], [9.121, 0.653, 2.928], [3.583, 1.108, 13.305], [3.299, 4.17, 0.443], [4.725, 10.575, 3.996], [13.633, 0.726, 10.086]]}}, "run_times": ["melt and quench on a learned NEP in LAMMPS, and an anneal on PET-MAD-S 1.6, 6 runs (100 atoms): 992 to 1,438 s each on 4 vCPUs (AMD EPYC).", "r²SCAN+rVV10 relaxation in VASP, 6 runs (100 atoms): 661 to 2,098 s each on 16 vCPUs (AMD EPYC, Intel Xeon).", "r²SCAN response to a field in VASP, 4 runs (100 atoms): 1,040 to 3,485 s each on 16 vCPUs (AMD EPYC, Intel Xeon).", "r²SCAN+rVV10 force constants in VASP, 4 runs (100 atoms): 729 to 1,622 s each on 16 vCPUs (AMD EPYC, Intel Xeon).", "r²SCAN+rVV10 elastic constants in VASP, 6 runs (100 atoms): 827 to 1,569 s each on 16 vCPUs (AMD EPYC, Intel Xeon).", "HSE06 levels in VASP, 4 runs (100 atoms): 139 to 400 s each on 16 vCPUs (AMD EPYC, Intel Xeon).", "r²SCAN optical spectrum in VASP, 4 runs (100 atoms): 424 to 1,077 s each on 16 vCPUs (AMD EPYC, Intel Xeon)."]}